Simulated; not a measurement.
{"property": "energy of a planar fault", "host": "CdS", "host_structure": "wurtzite", "fault": "I1 stacking fault on (0 0 0 1)", "series": ["The I1 stacking fault on (0 0 0 1) in wurtzite crystals", "Planar faults in wurtzite CdS"], "definition": "The energy is the excess over the perfect crystal, for each unit of the fault's area.", "method": "r²SCAN, with plane waves and PAW, in a periodic cell of 30 atoms with no vacuum, and one fault in its 51 Å. The stacking defines the structure, so none was searched for. The atoms and the cell relaxed along the normal, keeping the threefold symmetry. The plane waves faded out smoothly about a cutoff of 390 eV, with Gaussian smearing of 0.01 eV, and energies are taken to zero width. It was relaxed on 7×7×1 (generalised) k-points, and its energy is on 11×11×1 (generalised). The DFT code's search for lower electronic states ran on each final structure, and included magnetic ones. HSE06, PBEsol and LDA repeated it as single points on r²SCAN's structures, at 300, 300 and 300 eV. The structures were scaled by 0.991 for PBEsol and 0.979 for LDA, which brings the pure host to that functional's own volume. HSE06 took the coarser mesh, and its energies add r²SCAN's change from that to the finer one. TASK gave band edges alone. There is no spin–orbit coupling, and no vibration or temperature. Neighbours are listed out to 3.10 Å, or to 1.22 times the nearest one's distance if that is more.", "known_errors": "Against measured intrinsic, I2 and single Shockley faults in 20 semiconductors, the median error was 10% (6 mJ/m²) in r²SCAN, 11% in HSE06, 18% in PBEsol and 29% in LDA. r²SCAN missed by a factor of 1.7 to 4.6 in ZnO, where it was low, and in GaN, InN, BeO, ZnS and ZnSe, where it was high. Other stackings' energies weren't checked. Cells half as long again moved 14 faults' energies by 1.2 mJ/m² (0.5%) on average, and at most by 9 (2.5%).", "fault_energy_mJ_per_m2": {"r2SCAN": 6.0, "HSE06": 5.9, "PBEsol": 3.6, "LDA": 2.2}, "agreement": "The methods agree on the sign. They span 3.8, or 86% of their mean size.", "band_edges": {"about": "These are one-electron levels of the repeated cell, with no exciton. Each shift is from the perfect crystal's edge, aligned by the atoms' potentials midway between faults, and a narrowing over the gap means that the bands overlap. r²SCAN looked for the edges at the crystal's valleys and along lines of the plane's zone, and the other functionals took its best k-points, which are in the cell's first two reciprocal vectors. A share is a level's within 6 Å of a fault's middle, where 27% of the atoms lie. A level that the fault binds weakly or repels depends on the faults' spacing, and on the field that their steps of potential leave between them. A shift away from the gap comes from the repetition, and a lone fault has none. Against 12 measured falls of an exciton's energy at stacking faults, HSE06's narrowing had a median error of 23% (0.03 eV). It was within 15% for six of seven faults in 4H-SiC and 78% too large for the (4,1) fault, and 31 to 52% too small in GaN, ZnO and GaAs. Other boundaries' levels weren't checked. Cells half as long again moved five narrowings by 0.02 eV (14%) on average, and more than doubled 3C-SiC's, which is polar.", "HSE06": {"perfect_gap_eV": 2.194, "narrowing_eV": 0.009, "last_filled_level": {"shift_eV": 0.002, "share_near_a_fault": 0.27, "k_in_the_plane": [0.0, 0.0]}, "first_empty_level": {"shift_eV": -0.007, "share_near_a_fault": 0.29, "k_in_the_plane": [0.0, 0.0]}}, "r2SCAN": {"perfect_gap_eV": 1.64, "narrowing_eV": 0.01, "last_filled_level": {"shift_eV": 0.002, "share_near_a_fault": 0.27, "k_in_the_plane": [0.0, 0.0]}, "first_empty_level": {"shift_eV": -0.007, "share_near_a_fault": 0.29, "k_in_the_plane": [0.0, 0.0]}}, "TASK": {"perfect_gap_eV": 2.77, "narrowing_eV": 0.013, "last_filled_level": {"shift_eV": 0.003, "share_near_a_fault": 0.28, "k_in_the_plane": [0.0, 0.0]}, "first_empty_level": {"shift_eV": -0.01, "share_near_a_fault": 0.31, "k_in_the_plane": [0.0, 0.0]}}, "agreement_on_the_narrowing": "A method is within 0.01 of zero, so the sign is unsure. They span 0.004, or 38% of their mean size."}, "rise_in_an_electron's_potential_energy_across_the_fault_towards_the_cation_face_eV": {"r2SCAN": -0.041, "HSE06": -0.043, "PBEsol": -0.035, "LDA": -0.032}, "at_the_fault_r2SCAN": {"energy_for_each_cell_of_the_plane_meV": 5.7, "area_of_that_cell_ang2": 15.02, "on_the_coarser_mesh_mJ_per_m2": 6.1, "expansion_along_the_normal_ang": 0.006, "before_relaxing_mJ_per_m2": 6.1, "layers_by_cubic_or_hexagonal_stacking": "hhhhhhhchhhhhhh", "nearest_inequivalent_atoms": [{"element": "S", "height_ang": -5.49, "stacking": "hexagonal", "neighbours_ang": "3 Cd at 2.544, 1 Cd at 2.550", "bader_charge_e": -0.95}, {"element": "Cd", "height_ang": -4.66, "stacking": "hexagonal", "neighbours_ang": "3 S at 2.544, 1 S at 2.550", "bader_charge_e": 0.95}, {"element": "S", "height_ang": -2.11, "stacking": "hexagonal", "neighbours_ang": "3 Cd at 2.544, 1 Cd at 2.550", "bader_charge_e": -0.94}, {"element": "Cd", "height_ang": -1.28, "stacking": "cubic", "neighbours_ang": "3 S at 2.544, 1 S at 2.551", "bader_charge_e": 0.94}, {"element": "S", "height_ang": 1.27, "stacking": "cubic", "neighbours_ang": "3 Cd at 2.546, 1 Cd at 2.551", "bader_charge_e": -0.94}, {"element": "Cd", "height_ang": 2.11, "stacking": "hexagonal", "neighbours_ang": "4 S at 2.547", "bader_charge_e": 0.94}, {"element": "S", "height_ang": 4.66, "stacking": "hexagonal", "neighbours_ang": "3 Cd at 2.544, 1 Cd at 2.550", "bader_charge_e": -0.95}, {"element": "Cd", "height_ang": 5.49, "stacking": "hexagonal", "neighbours_ang": "3 S at 2.544, 1 S at 2.550", "bader_charge_e": 0.95}]}, "perfect_crystal_r2SCAN": {"space_group": "P6_3mc (186)", "unstrained_cell_to_which_the_indices_refer": {"a_ang": 4.164, "b_ang": 4.164, "c_ang": 6.765, "alpha": 90.0, "beta": 90.0, "gamma": 120.0}, "bulk_modulus_at_fixed_shape_and_sites_GPa": 60, "unstrained_gap_eV": 1.64, "atoms": [{"element": "S", "neighbours_ang": "3 Cd at 2.544, 1 Cd at 2.550", "bader_charge_e": -0.95}, {"element": "Cd", "neighbours_ang": "3 S at 2.544, 1 S at 2.550", "bader_charge_e": 0.95}]}, "structure_r2SCAN": {"space_group": "R3m (160)", "cell_ang": [[4.164, 0.0, 0.0], [2.082, 3.606, 0.0], [-2.082, 1.202, 50.745]], "atoms_ang": ["Cd 0.000 0.000 -0.003", "S 2.082 3.606 2.547", "Cd 2.082 1.202 3.380", "S 2.082 1.202 5.930", "Cd 2.082 3.606 6.763", "S 2.082 3.606 9.313", "Cd 2.082 1.202 10.146", "S 2.082 1.202 12.696", "Cd 2.082 3.606 13.528", "S 2.082 3.606 16.078", "Cd 2.082 1.202 16.911", "S 2.082 1.202 19.461", "Cd 2.082 3.606 20.294", "S 2.082 3.606 22.844", "Cd 2.082 1.202 23.675", "S 2.082 1.202 26.226", "Cd 0.000 2.404 27.063", "S 0.000 2.404 29.613", "Cd 2.082 1.202 30.446", "S 2.082 1.202 32.996", "Cd 0.000 2.404 33.828", "S 0.000 2.404 36.378", "Cd 2.082 1.202 37.211", "S 2.082 1.202 39.761", "Cd 0.000 2.404 40.594", "S 0.000 2.404 43.144", "Cd 2.082 1.202 43.977", "S 2.082 1.202 46.527", "Cd 0.000 2.404 47.359", "S 0.000 2.404 49.909"]}, "run_times": ["r²SCAN relaxation of the perfect crystal, in the DFT code (4 atoms): 13 s on 8 vCPUs (AMD EPYC).", "r²SCAN relaxation of a fault, with single points of it and of the perfect crystal, in the DFT code (30 atoms): 286 s on 16 vCPUs (Intel Xeon Platinum 8488C).", "HSE06 single points on r²SCAN's structures, in the DFT code (32 atoms): 484 s on 16 vCPUs (AMD EPYC).", "PBEsol search for the perfect crystal's volume, in the DFT code (4 atoms): 5 s on 8 vCPUs (AMD EPYC).", "PBEsol single points on r²SCAN's structures, in the DFT code (30 atoms): 42 s on 16 vCPUs (AMD EPYC).", "LDA search for the perfect crystal's volume, in the DFT code (4 atoms): 4 s on 8 vCPUs (AMD EPYC).", "LDA single points on r²SCAN's structures, in the DFT code (30 atoms): 73 s on 16 vCPUs (AMD EPYC 9755).", "TASK single points on r²SCAN's structures, in the DFT code (30 atoms): 158 s on 16 vCPUs (AMD EPYC)."]}